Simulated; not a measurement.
{"material": "amorphous La₀.₆Nb₀.₄O₁.₉ on GaN", "family": "amorphous insulators on GaN and silicon carbide", "design": {"channel": "GaN", "host": "La", "guest": "Nb", "share": 0.4, "nitrogen": 0}, "what": "one periodic stack of amorphous La₀.₆Nb₀.₄O₁.₉ and GaN(0001), with two interfaces", "formula": "Ga120La20Nb14H18N120O74", "method": "Quenched from the melt with the learned potential PET-MAD, and partly relaxed in r²SCAN with the channel's inner planes held. The barriers use this stack's line-up, HSE06 edges for the channel, and dielectric-dependent PBE0 edges for the vibrating glass. The channel is two mirrored halves, whose backs are capped with hydrogen and face each other across a gap.", "check_against_measurements": {"summary": "Barriers for holes were compared with 18 photoemission values from three groups, mostly of simple oxides on GaN. A change of insulator within one group's values was 0.63 eV off, against 1.03 eV for predicting no change, but among the metal oxides alone it was hardly better than predicting no change. Barriers for electrons failed the same check (1.6 eV off, no better than no change), and oxynitrides, the interface's own dipole and the other properties are unchecked.", "properties": {"barrier for holes": {"bar": "missed, with an error in a change of 0.63 eV, where 0.5 was allowed and predicting no change gives 1.03", "least_change_taken_as_resolved": "0.65 eV"}}, "failed": {"barrier for electrons": "an error in a change of 1.63 eV, against a bar of 0.50 and 1.60 for predicting no change"}}, "known_limit": "Against 12 measured cases on GaN and SiC, ten of this method's conduction edges were within about 0.8 eV, as often high as low. MgO's was about 3 eV too low, and that of an oxide of Al and Ti 1.5 eV too high. So a change in the barrier for electrons between insulators was no better than predicting none.", "caveats": ["By our own rule, a cell is partly crystallised if its cations' strongest Bragg peak is over half a perfect crystal's. Glassy ones have 0.15 to 0.4 of it, and some lie between.", "The hybrid's gaps of these glasses can miss those of real films by about 2 eV either way. Silica's is 9.9 eV against a measured 8.9 (Afanas'ev and Stesmans, 2000), and MgO's barriers on GaN are 2.3 eV for holes and 0.1 for electrons, against a measured 1.2 and 2.8 (Supardan and colleagues, 2019)."], "against_photoemission": "This very pair wasn't compared. In the check's La₂O₃ on GaN, the barrier for holes is 0.97 eV below one group's measured value. This design may miss by another amount.", "quench_ps": 13.8, "partly_crystallised": false, "strongest_bragg_peak_of_the_cations": 0.248, "barriers_ev": {"electrons": 1.187, "holes": 1.045}, "r2scan_gap_at_one_k_point_ev": 2.424, "largest_force_left_ev_angstrom": 0.325, "structure_from_learned_potential": {"lattice_angstrom": [[9.567, 5.524, 0.0], [-9.567, 5.524, 0.0], [0.0, 0.0, 46.753]], "sites_fractional": [["Ga", 0.0002, 0.5038, 0.6038], ["Ga", 0.1694, 0.8455, 0.5995], ["Ga", 0.0048, 0.0021, 0.598], ["Ga", 0.1763, 0.3324, 0.599], ["Ga", 0.3316, 0.6651, 0.5992], ["Ga", 0.3553, 0.1744, 0.5956], ["Ga", 0.5025, 0.5064, 0.5988], ["Ga", 0.6683, 0.8343, 0.6002], ["Ga", 0.4967, 0.998, 0.6016], ["Ga", 0.6411, 0.3189, 0.6008], ["Ga", 0.8309, 0.6653, 0.6011], ["Ga", 0.8379, 0.1736, 0.6006], ["N", 0.1659, 0.6712, 0.5883], ["N", 0.3389, 0.0007, 0.5841], ["N", 0.1754, 0.1642, 0.5859], ["N", 0.3351, 0.5033, 0.5856], ["N", 0.5011, 0.8318, 0.5872], ["N", 0.5038, 0.3493, 0.5821], ["N", 0.6706, 0.672, 0.5862], ["N", 0.8348, 0.0032, 0.5873], ["N", 0.6656, 0.1653, 0.5876], ["N", 0.8248, 0.4918, 0.5902], ["N", 0.9963, 0.8306, 0.5861], ["N", 0.0075, 0.3396, 0.5878], ["Ga", 0.1661, 0.6669, 0.5453], ["Ga", 0.3341, 0.9992, 0.5434], ["Ga", 0.1679, 0.1665, 0.544], ["Ga", 0.3339, 0.5004, 0.544], ["Ga", 0.5003, 0.8334, 0.5449], ["Ga", 0.5012, 0.3359, 0.5422], ["Ga", 0.6674, 0.6673, 0.5445], ["Ga", 0.8329, 0.0003, 0.5447], ["Ga", 0.6661, 0.1663, 0.5452], ["Ga", 0.832, 0.4985, 0.5461], ["Ga", 0.9993, 0.8324, 0.5443], ["Ga", 0.0011, 0.3348, 0.5453], ["N", 0.0, 0.5, 0.5309], ["N", 0.1667, 0.8333, 0.5309], ["N", 0.0, 0.0, 0.5309], ["N", 0.1667, 0.3333, 0.5309], ["N", 0.3333, 0.6667, 0.5309], ["N", 0.3333, 0.1667, 0.5309], ["N", 0.5, 0.5, 0.5309], ["N", 0.6667, 0.8333, 0.5309], ["N", 0.5, 0.0, 0.5309], ["N", 0.6667, 0.3333, 0.5309], ["N", 0.8333, 0.6667, 0.5309], ["N", 0.8333, 0.1667, 0.5309], ["Ga", 0.0, 0.5, 0.489], ["Ga", 0.1667, 0.8333, 0.489], ["Ga", 0.0, 0.0, 0.489], ["Ga", 0.1667, 0.3333, 0.489], ["Ga", 0.3333, 0.6667, 0.489], ["Ga", 0.3333, 0.1667, 0.489], ["Ga", 0.5, 0.5, 0.489], ["Ga", 0.6667, 0.8333, 0.489], ["Ga", 0.5, 0.0, 0.489], ["Ga", 0.6667, 0.3333, 0.489], ["Ga", 0.8333, 0.6667, 0.489], ["Ga", 0.8333, 0.1667, 0.489], ["N", 0.1667, 0.6667, 0.4753], ["N", 0.3333, 1.0, 0.4753], ["N", 0.1667, 0.1667, 0.4753], ["N", 0.3333, 0.5, 0.4753], ["N", 0.5, 0.8333, 0.4753], ["N", 0.5, 0.3333, 0.4753], ["N", 0.6667, 0.6667, 0.4753], ["N", 0.8333, 1.0, 0.4753], ["N", 0.6667, 0.1667, 0.4753], ["N", 0.8333, 0.5, 0.4753], ["N", 0.0, 0.8333, 0.4753], ["N", 1.0, 0.3333, 0.4753], ["Ga", 0.1667, 0.6667, 0.4335], ["Ga", 0.3333, 1.0, 0.4335], ["Ga", 0.1667, 0.1667, 0.4335], ["Ga", 0.3333, 0.5, 0.4335], ["Ga", 0.5, 0.8333, 0.4335], ["Ga", 0.5, 0.3333, 0.4335], ["Ga", 0.6667, 0.6667, 0.4335], ["Ga", 0.8333, 1.0, 0.4335], ["Ga", 0.6667, 0.1667, 0.4335], ["Ga", 0.8333, 0.5, 0.4335], ["Ga", 0.0, 0.8333, 0.4335], ["Ga", 1.0, 0.3333, 0.4335], ["N", 0.0, 0.5, 0.4198], ["N", 0.1667, 0.8333, 0.4198], ["N", 0.0, 0.0, 0.4198], ["N", 0.1667, 0.3333, 0.4198], ["N", 0.3333, 0.6667, 0.4198], ["N", 0.3333, 0.1667, 0.4198], ["N", 0.5, 0.5, 0.4198], ["N", 0.6667, 0.8333, 0.4198], ["N", 0.5, 0.0, 0.4198], ["N", 0.6667, 0.3333, 0.4198], ["N", 0.8333, 0.6667, 0.4198], ["N", 0.8333, 0.1667, 0.4198], ["Ga", 0.0, 0.5, 0.3779], ["Ga", 0.1667, 0.8333, 0.3779], ["Ga", 0.0, 0.0, 0.3779], ["Ga", 0.1667, 0.3333, 0.3779], ["Ga", 0.3333, 0.6667, 0.3779], ["Ga", 0.3333, 0.1667, 0.3779], ["Ga", 0.5, 0.5, 0.3779], ["Ga", 0.6667, 0.8333, 0.3779], ["Ga", 0.5, 0.0, 0.3779], ["Ga", 0.6667, 0.3333, 0.3779], ["Ga", 0.8333, 0.6667, 0.3779], ["Ga", 0.8333, 0.1667, 0.3779], ["N", 0.1667, 0.6667, 0.3642], ["N", 0.3333, 1.0, 0.3642], ["N", 0.1667, 0.1667, 0.3642], ["N", 0.3333, 0.5, 0.3642], ["N", 0.5, 0.8333, 0.3642], ["N", 0.5, 0.3333, 0.3642], ["N", 0.6667, 0.6667, 0.3642], ["N", 0.8333, 1.0, 0.3642], ["N", 0.6667, 0.1667, 0.3642], ["N", 0.8333, 0.5, 0.3642], ["N", 0.0, 0.8333, 0.3642], ["N", 1.0, 0.3333, 0.3642], ["H", 0.3333, 1.0, 0.3424], ["H", 0.1667, 0.1667, 0.3424], ["H", 0.3333, 0.5, 0.3424], ["H", 0.5, 0.8333, 0.3424], ["H", 0.6667, 0.6667, 0.3424], ["H", 0.6667, 0.1667, 0.3424], ["H", 0.8333, 0.5, 0.3424], ["H", 0.0, 0.8333, 0.3424], ["H", 1.0, 0.3333, 0.3424], ["Ga", 0.9971, 0.4962, 0.0016], ["Ga", 0.1685, 0.8312, 0.0029], ["Ga", 0.9979, 0.9917, 0.0007], ["Ga", 0.1681, 0.3405, 1.0], ["Ga", 0.3345, 0.6671, 0.9998], ["Ga", 0.3287, 0.1647, 0.9986], ["Ga", 0.501, 0.4966, 0.0019], ["Ga", 0.6663, 0.8245, 0.9995], ["Ga", 0.4993, 0.0013, 0.9972], ["Ga", 0.6701, 0.3313, 0.9996], ["Ga", 0.8332, 0.6638, 0.0015], ["Ga", 0.833, 0.1599, 0.0022], ["N", 0.1661, 0.6623, 0.0143], ["N", 0.3345, 0.0014, 0.0133], ["N", 0.1621, 0.1668, 0.0125], ["N", 0.3363, 0.5019, 0.0139], ["N", 0.5017, 0.8344, 0.0122], ["N", 0.5002, 0.3274, 0.013], ["N", 0.6673, 0.6626, 0.0151], ["N", 0.8319, 0.9926, 0.0135], ["N", 0.6668, 0.1637, 0.0134], ["N", 0.8321, 0.4976, 0.0142], ["N", 0.9997, 0.8293, 0.0151], ["N", 0.9981, 0.3296, 0.0145], ["Ga", 0.1669, 0.6659, 0.056], ["Ga", 0.3347, 0.0012, 0.0553], ["Ga", 0.1664, 0.1669, 0.055], ["Ga", 0.3338, 0.5005, 0.0558], ["Ga", 0.5005, 0.8342, 0.0547], ["Ga", 0.5002, 0.332, 0.0552], ["Ga", 0.6669, 0.6666, 0.0562], ["Ga", 0.833, 0.9985, 0.0557], ["Ga", 0.666, 0.166, 0.0553], ["Ga", 0.8328, 0.4994, 0.0559], ["Ga", 0.9997, 0.8329, 0.0564], ["Ga", 0.0001, 0.3328, 0.0561], ["N", 0.0, 0.5, 0.0692], ["N", 0.1667, 0.8333, 0.0692], ["N", 0.0, 0.0, 0.0692], ["N", 0.1667, 0.3333, 0.0692], ["N", 0.3333, 0.6667, 0.0692], ["N", 0.3333, 0.1667, 0.0692], ["N", 0.5, 0.5, 0.0692], ["N", 0.6667, 0.8333, 0.0692], ["N", 0.5, 0.0, 0.0692], ["N", 0.6667, 0.3333, 0.0692], ["N", 0.8333, 0.6667, 0.0692], ["N", 0.8333, 0.1667, 0.0692], ["Ga", 0.0, 0.5, 0.1111], ["Ga", 0.1667, 0.8333, 0.1111], ["Ga", 0.0, 0.0, 0.1111], ["Ga", 0.1667, 0.3333, 0.1111], ["Ga", 0.3333, 0.6667, 0.1111], ["Ga", 0.3333, 0.1667, 0.1111], ["Ga", 0.5, 0.5, 0.1111], ["Ga", 0.6667, 0.8333, 0.1111], ["Ga", 0.5, 0.0, 0.1111], ["Ga", 0.6667, 0.3333, 0.1111], ["Ga", 0.8333, 0.6667, 0.1111], ["Ga", 0.8333, 0.1667, 0.1111], ["N", 0.1667, 0.6667, 0.1248], ["N", 0.3333, 1.0, 0.1248], ["N", 0.1667, 0.1667, 0.1248], ["N", 0.3333, 0.5, 0.1248], ["N", 0.5, 0.8333, 0.1248], ["N", 0.5, 0.3333, 0.1248], ["N", 0.6667, 0.6667, 0.1248], ["N", 0.8333, 1.0, 0.1248], ["N", 0.6667, 0.1667, 0.1248], ["N", 0.8333, 0.5, 0.1248], ["N", 0.0, 0.8333, 0.1248], ["N", 1.0, 0.3333, 0.1248], ["Ga", 0.1667, 0.6667, 0.1667], ["Ga", 0.3333, 1.0, 0.1667], ["Ga", 0.1667, 0.1667, 0.1667], ["Ga", 0.3333, 0.5, 0.1667], ["Ga", 0.5, 0.8333, 0.1667], ["Ga", 0.5, 0.3333, 0.1667], ["Ga", 0.6667, 0.6667, 0.1667], ["Ga", 0.8333, 1.0, 0.1667], ["Ga", 0.6667, 0.1667, 0.1667], ["Ga", 0.8333, 0.5, 0.1667], ["Ga", 0.0, 0.8333, 0.1667], ["Ga", 1.0, 0.3333, 0.1667], ["N", 0.0, 0.5, 0.1803], ["N", 0.1667, 0.8333, 0.1803], ["N", 0.0, 0.0, 0.1803], ["N", 0.1667, 0.3333, 0.1803], ["N", 0.3333, 0.6667, 0.1803], ["N", 0.3333, 0.1667, 0.1803], ["N", 0.5, 0.5, 0.1803], ["N", 0.6667, 0.8333, 0.1803], ["N", 0.5, 0.0, 0.1803], ["N", 0.6667, 0.3333, 0.1803], ["N", 0.8333, 0.6667, 0.1803], ["N", 0.8333, 0.1667, 0.1803], ["Ga", 0.0, 0.5, 0.2222], ["Ga", 0.1667, 0.8333, 0.2222], ["Ga", 0.0, 0.0, 0.2222], ["Ga", 0.1667, 0.3333, 0.2222], ["Ga", 0.3333, 0.6667, 0.2222], ["Ga", 0.3333, 0.1667, 0.2222], ["Ga", 0.5, 0.5, 0.2222], ["Ga", 0.6667, 0.8333, 0.2222], ["Ga", 0.5, 0.0, 0.2222], ["Ga", 0.6667, 0.3333, 0.2222], ["Ga", 0.8333, 0.6667, 0.2222], ["Ga", 0.8333, 0.1667, 0.2222], ["N", 0.1667, 0.6667, 0.2359], ["N", 0.3333, 1.0, 0.2359], ["N", 0.1667, 0.1667, 0.2359], ["N", 0.3333, 0.5, 0.2359], ["N", 0.5, 0.8333, 0.2359], ["N", 0.5, 0.3333, 0.2359], ["N", 0.6667, 0.6667, 0.2359], ["N", 0.8333, 1.0, 0.2359], ["N", 0.6667, 0.1667, 0.2359], ["N", 0.8333, 0.5, 0.2359], ["N", 0.0, 0.8333, 0.2359], ["N", 1.0, 0.3333, 0.2359], ["H", 0.3333, 1.0, 0.2577], ["H", 0.1667, 0.1667, 0.2577], ["H", 0.3333, 0.5, 0.2577], ["H", 0.5, 0.8333, 0.2577], ["H", 0.6667, 0.6667, 0.2577], ["H", 0.6667, 0.1667, 0.2577], ["H", 0.8333, 0.5, 0.2577], ["H", 0.0, 0.8333, 0.2577], ["H", 1.0, 0.3333, 0.2577], ["O", 0.247, 0.792, 0.7865], ["Nb", 0.4226, 0.0933, 0.7178], ["Nb", 0.8011, 0.7948, 0.8781], ["Nb", 0.662, 0.6194, 0.9371], ["La", 0.4766, 0.7844, 0.7384], ["La", 0.5758, 0.1949, 0.7905], ["O", 0.5071, 0.0184, 0.9581], ["La", 0.8395, 0.1326, 0.8544], ["O", 0.6542, 0.6674, 0.8556], ["O", 0.9272, 0.3879, 0.855], ["O", 0.4557, 0.2585, 0.698], ["La", 0.67, 0.0387, 0.67], ["O", 0.7046, 0.1804, 0.9116], ["O", 0.419, 0.1114, 0.8822], ["O", 0.0038, 0.0058, 0.6387], ["O", 0.6701, 0.8177, 0.6432], ["O", 0.8326, 0.2255, 0.8051], ["O", 0.5961, 0.0052, 0.7715], ["O", 0.4957, 0.8077, 0.6867], ["O", 0.1738, 0.3793, 0.9609], ["Nb", 0.8681, 0.8618, 0.6605], ["O", 0.5263, 0.5003, 0.9629], ["O", 0.2644, 0.9986, 0.693], ["O", 0.9499, 0.8163, 0.6892], ["O", 0.0887, 0.8684, 0.7523], ["O", 0.4307, 0.5491, 0.6955], ["O", 0.4821, 0.9591, 0.64], ["O", 0.9958, 0.3502, 0.917], ["O", 0.5966, 0.4643, 0.9117], ["O", 0.3317, 0.6411, 0.641], ["La", 0.0613, 0.8329, 0.8049], ["O", 0.5737, 0.4529, 0.7703], ["O", 0.8285, 0.6842, 0.6414], ["La", 0.4878, 0.2234, 0.9286], ["O", 0.6668, 0.7936, 0.9606], ["O", 0.5153, 0.5318, 0.6386], ["La", 0.6001, 0.9155, 0.9296], ["O", 0.481, 0.2203, 0.6284], ["O", 0.4641, 0.8669, 0.8867], ["O", 0.9968, 0.9598, 0.9605], ["O", 0.2248, 0.6104, 0.7469], ["O", 0.0442, 0.619, 0.823], ["O", 0.5835, 0.0888, 0.7109], ["La", 0.3953, 0.3783, 0.7321], ["Nb", 0.1457, 0.7367, 0.7412], ["Nb", 0.7564, 0.9966, 0.781], ["O", 0.8515, 0.7209, 0.9099], ["O", 0.3375, 0.8799, 0.7306], ["Nb", 0.4829, 0.6513, 0.6619], ["O", 0.8071, 0.9598, 0.8895], ["O", 0.0138, 0.5215, 0.6437], ["O", 0.0946, 0.6583, 0.9194], ["O", 0.2927, 0.2669, 0.8998], ["O", 0.9838, 0.4708, 0.9621], ["O", 0.0629, 0.1912, 0.8489], ["La", 0.9984, 0.3642, 0.7473], ["O", 0.1535, 0.8274, 0.9636], ["O", 0.2523, 0.5447, 0.9028], ["Nb", 0.2518, 0.6336, 0.799], ["O", 0.9533, 0.8509, 0.8543], ["O", 0.3112, 0.6675, 0.96], ["La", 0.1262, 0.1868, 0.9344], ["O", 0.2093, 0.3167, 0.6369], ["Nb", 0.9099, 0.4211, 0.8173], ["La", 0.2043, 0.2785, 0.8064], ["Nb", 0.4278, 0.973, 0.8622], ["La", 0.877, 0.5507, 0.6812], ["Nb", 0.7695, 0.5211, 0.76], ["O", 0.6896, 0.8265, 0.7626], ["O", 0.7564, 0.5611, 0.7226], ["La", 0.271, 0.8104, 0.6665], ["O", 0.4044, 0.1625, 0.753], ["O", 0.2021, 0.0704, 0.8154], ["La", 0.4255, 0.4945, 0.8797], ["O", 0.2381, 0.8708, 0.8521], ["O", 0.0959, 0.4415, 0.7971], ["O", 0.8227, 0.6777, 0.7859], ["O", 0.9155, 0.1069, 0.7581], ["O", 0.5996, 0.7021, 0.9092], ["O", 0.407, 0.4278, 0.8313], ["O", 0.1101, 0.9558, 0.9115], ["Nb", 0.1603, 0.5427, 0.9373], ["O", 0.6995, 0.3299, 0.9595], ["Nb", 0.0216, 0.8216, 0.9396], ["La", 0.0535, 0.338, 0.6651], ["O", 0.8328, 0.9693, 0.6885], ["La", 0.6037, 0.6255, 0.8061], ["Nb", 0.8335, 0.2869, 0.9397], ["O", 0.7522, 0.3386, 0.7586], ["La", 0.1322, 0.6279, 0.8711], ["O", 0.8507, 0.1889, 0.6399], ["O", 0.9342, 0.3772, 0.7013], ["O", 0.4149, 0.6429, 0.7844], ["O", 0.1889, 0.9043, 0.6367], ["O", 0.7454, 0.4218, 0.8125], ["O", 0.5649, 0.0639, 0.8346], ["La", 0.2798, 0.166, 0.6593], ["O", 0.8368, 0.146, 0.9612], ["O", 0.1496, 0.2041, 0.6964], ["O", 0.3011, 0.644, 0.837], ["O", 0.3104, 0.1783, 0.9597], ["La", 0.0212, 0.0154, 0.7241], ["O", 0.092, 0.6824, 0.7035], ["O", 0.8386, 0.6696, 0.961], ["La", 0.1811, 0.0731, 0.8655], ["O", 0.2014, 0.3088, 0.7566], ["O", 0.7732, 0.9467, 0.8181], ["O", 0.9806, 0.5799, 0.7609]]}, "structure_after_r2scan": {"lattice_angstrom": [[9.567, 5.524, 0.0], [-9.567, 5.524, 0.0], [0.0, 0.0, 46.753]], "sites_fractional": [["Ga", 0.9967, 0.4974, 0.603], ["Ga", 0.1619, 0.8308, 0.6005], ["Ga", 0.0058, 0.0023, 0.5978], ["Ga", 0.1739, 0.3334, 0.5988], ["Ga", 0.3305, 0.6653, 0.5999], ["Ga", 0.3513, 0.1733, 0.5976], ["Ga", 0.5018, 0.506, 0.5986], ["Ga", 0.6686, 0.8336, 0.6015], ["Ga", 0.4975, 0.9975, 0.6021], ["Ga", 0.6416, 0.3202, 0.6006], ["Ga", 0.8318, 0.668, 0.6017], ["Ga", 0.8337, 0.1692, 0.5999], ["N", 0.1633, 0.6631, 0.5871], ["N", 0.333, 0.9967, 0.5864], ["N", 0.1756, 0.1662, 0.5859], ["N", 0.3349, 0.5042, 0.5855], ["N", 0.5013, 0.8318, 0.5875], ["N", 0.5006, 0.346, 0.5824], ["N", 0.6699, 0.6715, 0.5864], ["N", 0.8341, 0.0004, 0.587], ["N", 0.6629, 0.1654, 0.5871], ["N", 0.8238, 0.4934, 0.5898], ["N", 0.9968, 0.8307, 0.5858], ["N", 0.0036, 0.3344, 0.587], ["Ga", 0.166, 0.6657, 0.5452], ["Ga", 0.3332, 0.9987, 0.5448], ["Ga", 0.1684, 0.1669, 0.5442], ["Ga", 0.3339, 0.5008, 0.5442], ["Ga", 0.5006, 0.8333, 0.5453], ["Ga", 0.5006, 0.3354, 0.5425], ["Ga", 0.6677, 0.6677, 0.5448], ["Ga", 0.8326, 0.9995, 0.5449], ["Ga", 0.6657, 0.1663, 0.5451], ["Ga", 0.8317, 0.4989, 0.5462], ["Ga", 0.9995, 0.8323, 0.5445], ["Ga", 0.0006, 0.3342, 0.5452], ["N", 0.0, 0.5, 0.5309], ["N", 0.1667, 0.8333, 0.5309], ["N", 0.0, 0.0, 0.5309], ["N", 0.1667, 0.3333, 0.5309], ["N", 0.3333, 0.6667, 0.5309], ["N", 0.3333, 0.1667, 0.5309], ["N", 0.5, 0.5, 0.5309], ["N", 0.6667, 0.8333, 0.5309], ["N", 0.5, 0.0, 0.5309], ["N", 0.6667, 0.3333, 0.5309], ["N", 0.8333, 0.6667, 0.5309], ["N", 0.8333, 0.1667, 0.5309], ["Ga", 0.0, 0.5, 0.489], ["Ga", 0.1667, 0.8333, 0.489], ["Ga", 0.0, 0.0, 0.489], ["Ga", 0.1667, 0.3333, 0.489], ["Ga", 0.3333, 0.6667, 0.489], ["Ga", 0.3333, 0.1667, 0.489], ["Ga", 0.5, 0.5, 0.489], ["Ga", 0.6667, 0.8333, 0.489], ["Ga", 0.5, 0.0, 0.489], ["Ga", 0.6667, 0.3333, 0.489], ["Ga", 0.8333, 0.6667, 0.489], ["Ga", 0.8333, 0.1667, 0.489], ["N", 0.1667, 0.6667, 0.4753], ["N", 0.3333, 1.0, 0.4753], ["N", 0.1667, 0.1667, 0.4753], ["N", 0.3333, 0.5, 0.4753], ["N", 0.5, 0.8333, 0.4753], ["N", 0.5, 0.3333, 0.4753], ["N", 0.6667, 0.6667, 0.4753], ["N", 0.8333, 1.0, 0.4753], ["N", 0.6667, 0.1667, 0.4753], ["N", 0.8333, 0.5, 0.4753], ["N", 0.0, 0.8333, 0.4753], ["N", 1.0, 0.3333, 0.4753], ["Ga", 0.1667, 0.6667, 0.4335], ["Ga", 0.3333, 1.0, 0.4335], ["Ga", 0.1667, 0.1667, 0.4335], ["Ga", 0.3333, 0.5, 0.4335], ["Ga", 0.5, 0.8333, 0.4335], ["Ga", 0.5, 0.3333, 0.4335], ["Ga", 0.6667, 0.6667, 0.4335], ["Ga", 0.8333, 1.0, 0.4335], ["Ga", 0.6667, 0.1667, 0.4335], ["Ga", 0.8333, 0.5, 0.4335], ["Ga", 0.0, 0.8333, 0.4335], ["Ga", 1.0, 0.3333, 0.4335], ["N", 0.0, 0.5, 0.4198], ["N", 0.1667, 0.8333, 0.4198], ["N", 0.0, 0.0, 0.4198], ["N", 0.1667, 0.3333, 0.4198], ["N", 0.3333, 0.6667, 0.4198], ["N", 0.3333, 0.1667, 0.4198], ["N", 0.5, 0.5, 0.4198], ["N", 0.6667, 0.8333, 0.4198], ["N", 0.5, 0.0, 0.4198], ["N", 0.6667, 0.3333, 0.4198], ["N", 0.8333, 0.6667, 0.4198], ["N", 0.8333, 0.1667, 0.4198], ["Ga", 0.0, 0.5, 0.3779], ["Ga", 0.1667, 0.8333, 0.3779], ["Ga", 0.0, 0.0, 0.3779], ["Ga", 0.1667, 0.3333, 0.3779], ["Ga", 0.3333, 0.6667, 0.3779], ["Ga", 0.3333, 0.1667, 0.3779], ["Ga", 0.5, 0.5, 0.3779], ["Ga", 0.6667, 0.8333, 0.3779], ["Ga", 0.5, 0.0, 0.3779], ["Ga", 0.6667, 0.3333, 0.3779], ["Ga", 0.8333, 0.6667, 0.3779], ["Ga", 0.8333, 0.1667, 0.3779], ["N", 0.1667, 0.6667, 0.3642], ["N", 0.3333, 1.0, 0.3642], ["N", 0.1667, 0.1667, 0.3642], ["N", 0.3333, 0.5, 0.3642], ["N", 0.5, 0.8333, 0.3642], ["N", 0.5, 0.3333, 0.3642], ["N", 0.6667, 0.6667, 0.3642], ["N", 0.8333, 1.0, 0.3642], ["N", 0.6667, 0.1667, 0.3642], ["N", 0.8333, 0.5, 0.3642], ["N", 0.0, 0.8333, 0.3642], ["N", 1.0, 0.3333, 0.3642], ["H", 0.3333, 1.0, 0.3424], ["H", 0.1667, 0.1667, 0.3424], ["H", 0.3333, 0.5, 0.3424], ["H", 0.5, 0.8333, 0.3424], ["H", 0.6667, 0.6667, 0.3424], ["H", 0.6667, 0.1667, 0.3424], ["H", 0.8333, 0.5, 0.3424], ["H", 0.0, 0.8333, 0.3424], ["H", 1.0, 0.3333, 0.3424], ["Ga", 0.9967, 0.496, 0.0], ["Ga", 0.1658, 0.8303, 0.0013], ["Ga", 0.9973, 0.9956, 0.0018], ["Ga", 0.1677, 0.34, 0.0003], ["Ga", 0.3331, 0.6664, 0.9987], ["Ga", 0.3273, 0.1648, 0.9987], ["Ga", 0.5001, 0.4965, 0.0014], ["Ga", 0.6645, 0.8251, 0.9993], ["Ga", 0.4981, 0.001, 0.9971], ["Ga", 0.6697, 0.3313, 0.9994], ["Ga", 0.8315, 0.6644, 0.0016], ["Ga", 0.8312, 0.1603, 0.0022], ["N", 0.1648, 0.6624, 0.0135], ["N", 0.3315, 0.9996, 0.0129], ["N", 0.1624, 0.1679, 0.0133], ["N", 0.3362, 0.5026, 0.0139], ["N", 0.4996, 0.8336, 0.0122], ["N", 0.4999, 0.3277, 0.0131], ["N", 0.6659, 0.6631, 0.015], ["N", 0.8296, 0.9932, 0.0139], ["N", 0.6654, 0.1637, 0.0137], ["N", 0.8327, 0.4986, 0.0138], ["N", 0.999, 0.8307, 0.0148], ["N", 0.9971, 0.3302, 0.0143], ["Ga", 0.1666, 0.6658, 0.0553], ["Ga", 0.334, 0.0006, 0.0549], ["Ga", 0.1666, 0.1674, 0.0553], ["Ga", 0.3339, 0.501, 0.0555], ["Ga", 0.4999, 0.8338, 0.0544], ["Ga", 0.5002, 0.3321, 0.0551], ["Ga", 0.6666, 0.6667, 0.056], ["Ga", 0.8324, 0.9986, 0.0558], ["Ga", 0.6656, 0.166, 0.0553], ["Ga", 0.8331, 0.4995, 0.0555], ["Ga", 0.9999, 0.8328, 0.0561], ["Ga", 0.9999, 0.3331, 0.0557], ["N", 0.0, 0.5, 0.0692], ["N", 0.1667, 0.8333, 0.0692], ["N", 0.0, 0.0, 0.0692], ["N", 0.1667, 0.3333, 0.0692], ["N", 0.3333, 0.6667, 0.0692], ["N", 0.3333, 0.1667, 0.0692], ["N", 0.5, 0.5, 0.0692], ["N", 0.6667, 0.8333, 0.0692], ["N", 0.5, 0.0, 0.0692], ["N", 0.6667, 0.3333, 0.0692], ["N", 0.8333, 0.6667, 0.0692], ["N", 0.8333, 0.1667, 0.0692], ["Ga", 0.0, 0.5, 0.1111], ["Ga", 0.1667, 0.8333, 0.1111], ["Ga", 0.0, 0.0, 0.1111], ["Ga", 0.1667, 0.3333, 0.1111], ["Ga", 0.3333, 0.6667, 0.1111], ["Ga", 0.3333, 0.1667, 0.1111], ["Ga", 0.5, 0.5, 0.1111], ["Ga", 0.6667, 0.8333, 0.1111], ["Ga", 0.5, 0.0, 0.1111], ["Ga", 0.6667, 0.3333, 0.1111], ["Ga", 0.8333, 0.6667, 0.1111], ["Ga", 0.8333, 0.1667, 0.1111], ["N", 0.1667, 0.6667, 0.1248], ["N", 0.3333, 1.0, 0.1248], ["N", 0.1667, 0.1667, 0.1248], ["N", 0.3333, 0.5, 0.1248], ["N", 0.5, 0.8333, 0.1248], ["N", 0.5, 0.3333, 0.1248], ["N", 0.6667, 0.6667, 0.1248], ["N", 0.8333, 1.0, 0.1248], ["N", 0.6667, 0.1667, 0.1248], ["N", 0.8333, 0.5, 0.1248], ["N", 0.0, 0.8333, 0.1248], ["N", 1.0, 0.3333, 0.1248], ["Ga", 0.1667, 0.6667, 0.1667], ["Ga", 0.3333, 1.0, 0.1667], ["Ga", 0.1667, 0.1667, 0.1667], ["Ga", 0.3333, 0.5, 0.1667], ["Ga", 0.5, 0.8333, 0.1667], ["Ga", 0.5, 0.3333, 0.1667], ["Ga", 0.6667, 0.6667, 0.1667], ["Ga", 0.8333, 1.0, 0.1667], ["Ga", 0.6667, 0.1667, 0.1667], ["Ga", 0.8333, 0.5, 0.1667], ["Ga", 0.0, 0.8333, 0.1667], ["Ga", 1.0, 0.3333, 0.1667], ["N", 0.0, 0.5, 0.1803], ["N", 0.1667, 0.8333, 0.1803], ["N", 0.0, 0.0, 0.1803], ["N", 0.1667, 0.3333, 0.1803], ["N", 0.3333, 0.6667, 0.1803], ["N", 0.3333, 0.1667, 0.1803], ["N", 0.5, 0.5, 0.1803], ["N", 0.6667, 0.8333, 0.1803], ["N", 0.5, 0.0, 0.1803], ["N", 0.6667, 0.3333, 0.1803], ["N", 0.8333, 0.6667, 0.1803], ["N", 0.8333, 0.1667, 0.1803], ["Ga", 0.0, 0.5, 0.2222], ["Ga", 0.1667, 0.8333, 0.2222], ["Ga", 0.0, 0.0, 0.2222], ["Ga", 0.1667, 0.3333, 0.2222], ["Ga", 0.3333, 0.6667, 0.2222], ["Ga", 0.3333, 0.1667, 0.2222], ["Ga", 0.5, 0.5, 0.2222], ["Ga", 0.6667, 0.8333, 0.2222], ["Ga", 0.5, 0.0, 0.2222], ["Ga", 0.6667, 0.3333, 0.2222], ["Ga", 0.8333, 0.6667, 0.2222], ["Ga", 0.8333, 0.1667, 0.2222], ["N", 0.1667, 0.6667, 0.2359], ["N", 0.3333, 1.0, 0.2359], ["N", 0.1667, 0.1667, 0.2359], ["N", 0.3333, 0.5, 0.2359], ["N", 0.5, 0.8333, 0.2359], ["N", 0.5, 0.3333, 0.2359], ["N", 0.6667, 0.6667, 0.2359], ["N", 0.8333, 1.0, 0.2359], ["N", 0.6667, 0.1667, 0.2359], ["N", 0.8333, 0.5, 0.2359], ["N", 0.0, 0.8333, 0.2359], ["N", 1.0, 0.3333, 0.2359], ["H", 0.3333, 1.0, 0.2577], ["H", 0.1667, 0.1667, 0.2577], ["H", 0.3333, 0.5, 0.2577], ["H", 0.5, 0.8333, 0.2577], ["H", 0.6667, 0.6667, 0.2577], ["H", 0.6667, 0.1667, 0.2577], ["H", 0.8333, 0.5, 0.2577], ["H", 0.0, 0.8333, 0.2577], ["H", 1.0, 0.3333, 0.2577], ["O", 0.2738, 0.8002, 0.783], ["Nb", 0.4461, 0.1287, 0.7194], ["Nb", 0.8034, 0.8049, 0.8774], ["Nb", 0.657, 0.6212, 0.9367], ["La", 0.4907, 0.8273, 0.7433], ["La", 0.5865, 0.2261, 0.7935], ["O", 0.5023, 0.0142, 0.9582], ["La", 0.8542, 0.1579, 0.8591], ["O", 0.6574, 0.6747, 0.8552], ["O", 0.9532, 0.4124, 0.8558], ["O", 0.5016, 0.3112, 0.7058], ["La", 0.6753, 0.0309, 0.6718], ["O", 0.7055, 0.1782, 0.9106], ["O", 0.4195, 0.1099, 0.8843], ["O", 0.0183, 0.0077, 0.6376], ["O", 0.6738, 0.8208, 0.644], ["O", 0.8401, 0.241, 0.8067], ["O", 0.6039, 0.0341, 0.7752], ["O", 0.5115, 0.7953, 0.6912], ["O", 0.1755, 0.3772, 0.9616], ["Nb", 0.8855, 0.8753, 0.6614], ["O", 0.5239, 0.4974, 0.9626], ["O", 0.2998, 0.0607, 0.6916], ["O", 0.9719, 0.8345, 0.6892], ["O", 0.0957, 0.8764, 0.7523], ["O", 0.4121, 0.5167, 0.6901], ["O", 0.4927, 0.9714, 0.6408], ["O", 0.996, 0.3321, 0.9175], ["O", 0.6049, 0.4688, 0.9117], ["O", 0.3412, 0.6587, 0.6412], ["La", 0.0718, 0.838, 0.8035], ["O", 0.5866, 0.465, 0.7712], ["O", 0.8316, 0.6929, 0.6415], ["La", 0.4852, 0.2299, 0.9292], ["O", 0.6604, 0.7947, 0.9605], ["O", 0.5113, 0.5257, 0.6383], ["La", 0.5889, 0.9101, 0.9287], ["O", 0.4839, 0.2291, 0.6296], ["O", 0.4455, 0.8518, 0.8855], ["O", 0.9905, 0.9725, 0.9616], ["O", 0.2224, 0.6121, 0.7462], ["O", 0.0779, 0.6323, 0.8208], ["O", 0.5886, 0.09, 0.7122], ["La", 0.3974, 0.4102, 0.7375], ["Nb", 0.1538, 0.7464, 0.7404], ["Nb", 0.765, 0.0259, 0.7863], ["O", 0.8477, 0.7317, 0.9108], ["O", 0.3352, 0.8959, 0.7271], ["Nb", 0.4816, 0.6522, 0.6622], ["O", 0.802, 0.9647, 0.8904], ["O", 0.9902, 0.4873, 0.6422], ["O", 0.1058, 0.6438, 0.9156], ["O", 0.3065, 0.2678, 0.9012], ["O", 0.9843, 0.4676, 0.9607], ["O", 0.0775, 0.2049, 0.8538], ["La", 0.9774, 0.368, 0.7463], ["O", 0.1374, 0.8193, 0.9621], ["O", 0.2573, 0.5262, 0.9022], ["Nb", 0.2566, 0.6289, 0.7948], ["O", 0.957, 0.855, 0.8549], ["O", 0.311, 0.6653, 0.9591], ["La", 0.1274, 0.1958, 0.9326], ["O", 0.207, 0.329, 0.6368], ["Nb", 0.9262, 0.4377, 0.818], ["La", 0.2008, 0.2804, 0.8082], ["Nb", 0.4392, 0.984, 0.8623], ["La", 0.9, 0.5711, 0.6775], ["Nb", 0.7832, 0.5445, 0.7592], ["O", 0.6812, 0.8448, 0.7707], ["O", 0.7782, 0.5877, 0.7223], ["La", 0.2947, 0.8514, 0.6709], ["O", 0.4134, 0.1647, 0.7564], ["O", 0.1899, 0.07, 0.8159], ["La", 0.4337, 0.4875, 0.8782], ["O", 0.2563, 0.8857, 0.8485], ["O", 0.0975, 0.4396, 0.7947], ["O", 0.8293, 0.6966, 0.7856], ["O", 0.9096, 0.1173, 0.7591], ["O", 0.59, 0.6988, 0.9092], ["O", 0.4156, 0.4168, 0.8306], ["O", 0.0997, 0.9623, 0.9118], ["Nb", 0.1636, 0.5353, 0.9356], ["O", 0.6993, 0.3269, 0.9598], ["Nb", 0.008, 0.8354, 0.9408], ["La", 0.0342, 0.315, 0.6659], ["O", 0.8653, 0.0017, 0.6876], ["La", 0.6068, 0.6362, 0.8057], ["Nb", 0.8319, 0.2833, 0.9392], ["O", 0.7601, 0.356, 0.7596], ["La", 0.1755, 0.644, 0.8687], ["O", 0.8361, 0.1703, 0.6388], ["O", 0.9283, 0.3808, 0.7006], ["O", 0.4097, 0.6144, 0.778], ["O", 0.1444, 0.8154, 0.6387], ["O", 0.7664, 0.4473, 0.8152], ["O", 0.5846, 0.0881, 0.8375], ["La", 0.352, 0.2771, 0.665], ["O", 0.8296, 0.1439, 0.9617], ["O", 0.1686, 0.2419, 0.6982], ["O", 0.3278, 0.6406, 0.8316], ["O", 0.306, 0.1754, 0.9602], ["La", 0.0533, 0.0524, 0.7263], ["O", 0.1049, 0.6889, 0.7027], ["O", 0.8323, 0.6743, 0.9615], ["La", 0.1851, 0.073, 0.8657], ["O", 0.2007, 0.2657, 0.7582], ["O", 0.7939, 0.9803, 0.8229], ["O", 0.9883, 0.5955, 0.7627]]}, "definitions": "The barrier for holes is the channel's valence edge less the insulator's, and that for electrons is the insulator's conduction edge less the channel's. By our own rule, the glass's valence edge passes over one filled level for every 20 anions, which in oxides usually puts it 0.2 to 0.7 eV under the highest, and with nitrogen can put it further. Its conduction edge passes over up to as many empty levels that are spread over fewer than ten atoms.", "run_times": ["r²SCAN and HSE06 on the channel's crystal (4 atoms): 11 s on 16 vCPUs (Intel Xeon).", "melt, quench and vibrations of the glass with PET-MAD, 6 runs (93 atoms): 1,767 to 1,867 s each on 4 vCPUs (AMD EPYC).", "r²SCAN relaxation of the glass in the DFT code, 6 runs (93 atoms): 108 to 1,068 s each on 16 vCPUs (AMD EPYC, Intel Xeon).", "levels of the glass in the DFT code, once with HSE06 and twice with dielectric-dependent PBE0, 6 runs (93 atoms): 224 to 519 s each on 16 vCPUs (AMD EPYC, Intel Xeon).", "melt and quench of the insulator on the channel with PET-MAD, 10 runs (276 atoms): 713 to 1,403 s each on 16 vCPUs (AMD EPYC, Intel Xeon).", "r²SCAN relaxation of the stack in the DFT code, 10 runs (366 atoms): 435 to 1,606 s each on 16 vCPUs (AMD EPYC, Intel Xeon)."]}